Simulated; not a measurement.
{"formula": "Ag2CuPS4", "space_group": "I-4", "property": "quasiparticle band gap", "method": {"name": "G₀W₀ from r²SCAN with the DFT code's correction for the incomplete basis, without phonons or spin–orbit coupling, but for the values that name the coupling", "program": "The DFT code, with the basis correction from", "known_error": "In our tests on 40 compounds of Cu, G₀W₀ from r²SCAN with the basis correction and the self-energy's diagonal alone missed 26 measured band gaps by 0.3 eV on average (by 14% in the median) and by 0.8 at worst, and was too wide in 6 and too narrow in 20. It lay from 0.19 eV below to 0.78 eV above the 14 measured optical gaps, which excitons can lower, and differed from them by 7% in the median. Spin–orbit coupling was included in those tests."}, "notes": ["For the gap with spin–orbit coupling, each band edge is moved as the coupling moves it in r²SCAN.", "Coordinates of k are in the reciprocal axes of the conventional cell."], "values": {"band_gap_eV": 2.39, "gap_type": "indirect", "valence_top_at": "near k = (0.61, 0.01, 0)", "conduction_bottom_at": "Γ", "least_direct_gap_eV": 2.47, "least_direct_gap_at": "Γ", "numerical_error_eV": 0.25, "quasiparticle_weight_at_valence_top": 0.73, "quasiparticle_weight_at_conduction_bottom": 0.79, "gap_between_the_same_states_in_r²SCAN_eV": 1.51, "gap_between_the_same_states_with_bare_exchange_eV": 9.9, "band_gap_with_spin_orbit_eV": 2.36, "least_direct_gap_with_spin_orbit_eV": 2.44}, "structure": {"cell": {"a": 5.645, "c": 10.004}, "sites": [["Ag", "2a", 0, 0, 0], ["Ag", "2c", 0, 0.5, 0.25], ["Cu", "2b", 0, 0, 0.5], ["P", "2d", 0, 0.5, 0.75], ["S", "8g", 0.1927, 0.27, 0.6307]], "relaxed_in": "r²SCAN", "starting_structure": "a calculated one from the Alexandria database"}, "ground_state": {"method": "r²SCAN", "program": "dft", "energy_above_hull_meV_per_atom": 7, "band_gap_eV": 1.51, "magnetic_order": "none"}, "notes_on_the_results": {"notes": ["On 32 k-points, with the screening and the empty bands cut off at 100 eV, G₀W₀'s gap is an unconverged 2.00 eV between the final edge states. Extrapolating the mesh, from 16 and 32 points, changes that by +0.04 eV. The DFT code's own correction for the incomplete basis, taken from two further runs on that finer mesh, one without it and one with it and with the program's own choice of bands and screening cutoff, changes it by +0.35 eV. An edge lies between the mesh's points, where the correction is interpolated. The numerical error is about ±0.25 eV, mostly from the basis. The basis's share of that error isn't measured for this crystal, but is taken as 40% of the correction, and at least 0.25 eV.", "The compact d levels of Ag and Cu converge very slowly with the basis in GW, so where they form a band edge, the gap rests on the DFT code's correction for that basis, and may be off by a few tenths of an eV.", "As is usual, this G₀W₀ takes only the self-energy's diagonal, and linearises the quasiparticle equation. The weights Z are from the runs without the basis correction.", "The DFT code gives the quasiparticle levels and their correction for the basis, and our own scripts extrapolate them in k-points and interpolate them onto a denser mesh of k-points."]}, "run_times": {"this_property": ["G₀W₀@r²SCAN quasiparticle energies with their ground state, 2 runs (8 atoms, 405 bands, 100 eV screening cutoff): 17 s (16 k-points) and 31 s (32 k-points) on 4 vCPUs (AMD EPYC).", "r²SCAN single point with band energies, 2 runs (8 atoms, 4×4×4 k-mesh): 7 s (bands at 2 k-points) and 12 s (bands at 4 k-points) on 4 vCPUs (AMD EPYC).", "G₀W₀@r²SCAN quasiparticle energies without the basis correction, with their ground state (8 atoms, 32 k-points, 405 bands, 100 eV screening cutoff): 39 s on 4 vCPUs (Intel Xeon).", "G₀W₀@r²SCAN quasiparticle energies with the basis correction, with their ground state (8 atoms, 32 k-points, 257 bands, 101 eV screening cutoff): 43 s on 4 vCPUs (Intel Xeon).", "r²SCAN+SOC single point with band energies (8 atoms, 4×4×4 k-mesh, with a search for the band edges over many further k-points): 9 s on 16 vCPUs (AMD EPYC).", "Together these used 12 vCPU-minutes."]}}